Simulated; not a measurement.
{"formula": "La8AgAu2", "space_group": "C2/m", "property": "relaxed structure and formation energy", "method": {"name": "r²SCAN", "program": "our DFT code", "known_error": "On alloys and other crystals with few anions or none in our tests, it missed measured formation enthalpies by 0.05 eV per atom and volumes by 1.5% on average. Its competing phases and elements may have used any of our builds. Put on one zero, their energies agreed within 0.13 meV per atom in nine of ten, but about one magnetic run in fifty ended in another state."}, "notes": ["A learned potential took the relaxation's first steps, and DFT finished it. No distortion of lower symmetry was looked for, except any that an order of spins or orbitals brings, so the crystal may be unstable against one.", "The values with spin–orbit coupling rest on a further run, with no atom moved. All the others leave it out. In our tests on six compounds, our DFT code and VASP differed by 0.01 eV per atom on average in the coupling's effect on the formation energy.", "The hull is built from a list of measured and predicted phases of these elements, in the same method. Most of those were relaxed by a learned potential and then loosely by DFT, which in a few left the potential's cell as it was.", "In our tests the cohesive energies of 22 transition metals missed by 0.4 eV per atom on average, and a compound carries its elements' errors in proportion.", "The states at the Fermi level are averaged over about 0.1 eV.", "A label such as La1 counts that element's sites, in the structure's order.", "The formation energy is relative to double hcp La, fcc Ag and fcc Au.", "Our list of phases has no other structure of this formula, so none was compared."], "values": {"formation_energy_eV_per_atom": -0.383, "energy_above_hull_meV_per_atom": 11, "cohesive_energy_eV_per_atom": 4.13, "band_gap_eV": 0.0, "states_at_fermi_level_per_eV_per_atom": 0.88, "unenhanced_sommerfeld_coefficient_mJ_per_K2_per_mol_of_atoms": 2.07, "density_g_per_cm3": 7.68, "volume_Å3_per_atom": 31.72, "magnetic_order": "none", "formation_energy_with_spin_orbit_eV_per_atom": -0.398, "band_gap_with_spin_orbit_eV": 0.0, "states_at_fermi_level_with_spin_orbit_per_eV_per_atom": 0.87, "dimensions_of_bonding": 3, "is_polar": false, "nearest_neighbours_Å": {"La–Au": 2.97, "La–Ag": 3.2}, "neighbours": {"La1": "1 Ag at 3.29 Å, 2 Au at 3.37 Å and 9 La at 3.52 to 3.89 Å", "La2": "3 Au (1 at 2.97 and 2 at 3.26 Å), 1 Ag at 3.31 Å and 9 La at 3.53 to 4.18 Å", "La3": "3 Au (1 at 3.05 and 2 at 3.82 Å) and 7 La at 3.53 to 3.89 Å", "La4": "1 Au at 2.99 Å, 2 Ag at 3.20 Å and 8 La at 3.52 to 3.89 Å", "Ag": "8 La (4 at 3.20, 2 at 3.29 and 2 at 3.31 Å) [cube]", "Au": "9 La (7 at 2.97 to 3.37 and 2 at 3.82 Å)"}, "energy_above_that_mixture_meV_per_atom": 11}, "structure": {"cell": {"a": 19.308, "b": 5.3, "c": 7.198, "beta": 108.68}, "sites": [["La", "4i", 0.0885, 0, 0.4748], ["La", "4i", 0.172, 0, 0.0063], ["La", "4i", 0.3013, 0, 0.6545], ["La", "4i", 0.4777, 0, 0.2231], ["Ag", "2a", 0, 0, 0], ["Au", "4i", 0.3276, 0, 0.2581]], "relaxed_in": "r²SCAN", "before_relaxation": {"source": "a calculated one from the Alexandria database", "space_group": "C2/m", "cell": {"a": 19.262, "b": 5.316, "c": 7.185, "beta": 108.8}, "sites": [["La", "4i", 0.0893, 0, 0.4757], ["La", "4i", 0.1715, 0, 0.0053], ["La", "4i", 0.3008, 0, 0.6599], ["La", "4i", 0.4799, 0, 0.2268], ["Ag", "2a", 0, 0, 0], ["Au", "4i", 0.3286, 0, 0.2621]]}}, "notes_on_the_results": {"notes": ["No lower state came from starting with parallel or opposed spins."]}, "run_times": {"relaxation_and_ground_state": ["The learned potential PET-MAD, first guess at the structure, which DFT may not use (11 atoms): 12 s on 4 vCPUs (AMD EPYC).", "Our DFT code, r²SCAN single point, 3 runs (11 atoms): from 16 s (120 k-points, light settings) to 49 s (36 k-points, spin-polarised) on 4 vCPUs (AMD EPYC), summing to 86 s.", "Our DFT code, r²SCAN single point, 17 runs: from 13 s (11 atoms, 120 k-points, spin-polarised, light settings) to 51 s (22 atoms, 60 k-points, spin-polarised, light settings) on 16 vCPUs, summing to 7.8 min.", "Our DFT code, r²SCAN relaxation (11 atoms, 120 k-points, 9 steps): 64 s on 16 vCPUs (Intel Xeon).", "Our DFT code, r²SCAN single point with band energies (11 atoms, 144 k-points, bands at 204 k-points): 58 s on 16 vCPUs (Intel Xeon).", "Our DFT code, r²SCAN single point with density of states (11 atoms, 64 k-points, 512-point k-mesh for the density of states): 14 s on 16 vCPUs (AMD EPYC).", "Our DFT code, r²SCAN+SOC single point with density of states (11 atoms, 64 k-points, 512-point k-mesh for the density of states): 69 s on 16 vCPUs (AMD EPYC).", "Together these used 3.1 vCPU-hours."]}}